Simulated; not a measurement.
{"formula": "MgNiPt2O6", "space_group": "Cmmm", "property": "phonon spectrum", "method": {"name": "harmonic phonons by finite displacements in r²SCAN+U", "program": "The DFT code for the forces and phonopy 4.13 for the interpolation, with our own scripts for the force constants and sums", "known_error": "In our tests of r²SCAN on insulators without moments, the highest optical frequency at Γ, without any longitudinal shift, was typically 1.3% from the measured one (91 crystals) and the entropy at 298 K 1.2% (62), with nine in ten within about 6 and 4%, but one soft polar mode was 30% too low."}, "notes": ["The force constants are from frozen waves at 8 distinct wavevectors, on a superlattice that is at least 12 Å across.", "The LO–TO splitting is from Born charges and ε∞ found by perturbation theory with r²SCAN+U.", "The optical frequencies at Γ are without the shift of the longitudinal modes.", "The sums over the modes are given whether or not the crystal survives to each temperature, and leave out anharmonicity and thermal expansion.", "An instability between the calculated wavevectors could be missed, as could a weak one to a uniform strain.", "The Debye temperature is that of a Debye spectrum with the same mean frequency, and can lie far from the usual one, which rests on the sound waves.", "Wavevectors q are in the reciprocal axes of the conventional cell. After ≡ comes the shortest equivalent one.", "The values leave out spin–orbit coupling.", "The remaining notes are on the crystal's structure and ground state.", "In a compound of low-spin Fe, Co or Ni without moments, the gap in r²SCAN+U can be too wide as well as too narrow."], "caution": "Some of these results are doubtful; see the notes after them.", "structure": {"cell": {"a": 6.905, "b": 9.739, "c": 3.148}, "sites": [["Mg", "2a", 0, 0, 0], ["Ni", "2b", 0.5, 0, 0], ["Pt", "4f", 0.25, 0.25, 0.5], ["O", "4j", 0, 0.1436, 0.5], ["O", "8p", 0.1988, 0.3744, 0]], "relaxed_in": "r²SCAN+U (U = 2.4 eV on Ni)", "starting_structure": "a calculated one, made by putting other elements into a structure from the Materials Project or the Crystallography Open Database and relaxing it with the learned potential PET-OMat"}, "values": {"has_imaginary_modes": false, "highest_frequency_cm-1": 759, "optical_frequencies_at_gamma_cm-1": [124, 133, 175, 187, 210, 250, 268, 275, 296, 339, 340, 405, 446, 459, 520, 550, 551, 565, 569, 594, 624, 649, 654, 689, 700, 729, 745], "highest_longitudinal_frequency_at_gamma_cm-1": 757, "frequencies_at_zone_boundary_cm-1": {"q = (1, 0, 0) ≡ (0, 1, 0)": [53, 54, 117, 143, 169, 169, 189, 197, 213, 222, 263, 304, 369, 410, 413, 418, 467, 483, 526, 545, 568, 575, 597, 624, 628, 672, 692, 712, 740, 750], "q = (1/2, 1/2, 0)": [65, 91, 99, 113, 136, 167, 186, 215, 222, 233, 275, 314, 336, 384, 408, 436, 474, 485, 514, 547, 568, 581, 587, 614, 661, 678, 698, 710, 741, 742], "q = (1, 0, 1/2)": [108, 134, 156, 183, 189, 217, 238, 244, 266, 280, 283, 327, 336, 396, 422, 481, 483, 508, 522, 548, 567, 580, 591, 607, 630, 631, 669, 682, 711, 755], "q = (1/2, 1/2, 1/2)": [120, 158, 166, 171, 184, 187, 217, 226, 253, 276, 300, 316, 392, 395, 440, 461, 480, 488, 512, 523, 548, 568, 584, 604, 650, 664, 672, 674, 738, 739], "q = (0, 0, 1/2)": [125, 144, 151, 192, 197, 209, 223, 225, 261, 266, 269, 331, 391, 394, 438, 459, 462, 502, 524, 531, 542, 552, 588, 615, 644, 659, 662, 694, 700, 759]}, "dispersion_cm-1": {"(ζ, 0, 0)": {"ζ = 0": [0, 0, 0, 124, 150, 175, 190, 210, 250, 268, 275, 296, 339, 340, 405, 446, 459, 525, 550, 551, 565, 569, 594, 624, 654, 689, 692, 700, 729, 757], "ζ = 1/2*": [61, 69, 97, 141, 141, 148, 193, 211, 233, 236, 269, 309, 329, 384, 437, 437, 442, 497, 514, 541, 569, 583, 587, 616, 658, 689, 690, 707, 735, 750], "ζ = 1": [53, 54, 117, 143, 169, 169, 189, 197, 213, 222, 263, 304, 369, 410, 413, 418, 467, 483, 526, 545, 568, 575, 597, 624, 628, 672, 692, 712, 740, 750]}, "(0, ζ, 0)": {"ζ = 0": [0, 0, 0, 124, 133, 182, 187, 210, 250, 268, 275, 302, 340, 354, 405, 447, 459, 520, 550, 551, 565, 581, 594, 624, 649, 654, 689, 729, 734, 745], "ζ = 1/2*": [30, 53, 111, 121, 130, 165, 195, 214, 223, 227, 283, 332, 350, 370, 385, 448, 469, 501, 532, 552, 563, 589, 607, 610, 636, 663, 692, 718, 742, 745], "ζ = 1": [53, 54, 117, 143, 169, 169, 189, 197, 213, 222, 263, 304, 369, 410, 413, 418, 467, 483, 526, 545, 568, 575, 597, 624, 628, 672, 692, 712, 740, 750]}, "(0, 0, ζ)": {"ζ = 0": [0, 0, 0, 124, 133, 175, 187, 224, 251, 268, 275, 296, 339, 340, 405, 446, 469, 520, 550, 551, 565, 569, 594, 649, 654, 681, 689, 700, 729, 745], "ζ = 1/4*": [68, 75, 130, 165, 183, 192, 194, 225, 251, 257, 309, 320, 335, 363, 426, 439, 491, 505, 540, 546, 558, 568, 595, 648, 648, 654, 673, 696, 712, 743], "ζ = 1/2": [125, 144, 151, 192, 197, 209, 223, 225, 261, 266, 269, 331, 391, 394, 438, 459, 462, 502, 524, 531, 542, 552, 588, 615, 644, 659, 662, 694, 700, 759]}}, "density_of_states": {"bin_width_cm-1": 40, "percent_of_modes": [0, 2, 3, 8, 8, 7, 6, 4, 4, 3, 4, 5, 6, 6, 8, 5, 8, 5, 6]}, "mean_frequency_cm-1": 417, "mean_frequency_by_element_cm-1": {"Mg": 261, "Ni": 295, "Pt": 206, "O": 534}, "debye_temperature_of_the_mean_frequency_K": 800, "widest_gap_cm-1": 0, "zero_point_energy_meV_per_atom": 77.6, "vibrational_free_energy_meV_per_atom": {"50 K": 77, "100 K": 76, "200 K": 70, "298 K": 57, "600 K": -17, "1000 K": -170}, "vibrational_entropy_J_per_K_mol_atoms": {"50 K": 0.8, "100 K": 3.4, "200 K": 9.8, "298 K": 15.9, "600 K": 30.3, "1000 K": 42.2}, "isochoric_heat_capacity_J_per_K_mol_atoms": {"50 K": 1.9, "100 K": 6.0, "200 K": 13.1, "298 K": 17.6, "600 K": 22.6, "1000 K": 24.0}, "isochoric_specific_heat_at_298_K_J_per_g_K": 0.309, "mean_on_site_force_constant_N_per_m": {"Mg": 115, "Ni": 376, "Pt": 686, "O": 291}, "rms_displacement_along_one_axis_at_298_K_Å": null, "rms_displacement_along_one_axis_at_0_K_Å": null, "rms_displacement_by_axis_at_298_K_Å": null}, "ground_state": {"method": "r²SCAN+U", "program": "dft", "energy_above_hull_meV_per_atom": 16, "magnetic_order": "none"}, "notes_on_the_results": {"notes": ["No mode is imaginary at the wavevectors that were calculated. Between them the interpolation dips to 10i cm⁻¹ in a few modes, which is probably its own error.", "The zone's boundary is listed only where a wave doubles the cell. The softest mode there has 84% of its kinetic energy on Pt and 16% on O, and moves the atoms mostly along c.", "The spectrum has no gap wider than 6 cm⁻¹.", "The displacements are unsettled and may be far off, and the sums at 50 to 200 K are less sure than the rest, since they rest on the longest waves, which the interpolation makes too soft.", "The dispersion's lines are in the reciprocal axes of the conventional cell, and run from Γ up to the wave that doubles the primitive cell. A point with * is interpolated, which is least sure for the lowest branches, and can make a real mode imaginary. At ζ = 0 the longitudinal modes have their shift for that direction. Here the interpolation may well make the lowest modes too soft."]}, "run_times": {"this_property": ["r²SCAN+U single point, 15 runs (10 atoms, 256 k-points): 13 to 27 s each on 4 vCPUs (AMD EPYC), summing to 6.0 min.", "r²SCAN+U single point, 51 runs: from 9 s (20 atoms, 128 k-points) to 38 s (40 atoms, 64 k-points) on 16 vCPUs (AMD EPYC), summing to 18 min.", "r²SCAN+U DFPT permittivity and Born charges with their ground state (10 atoms, 144 k-points, further k-points of its own for the field's response): 28 s on 16 vCPUs (AMD EPYC).", "phonopy, phonon spectrum and thermal properties from given force constants (10 atoms): 3 s on 4 vCPUs (AMD EPYC).", "phonopy, phonon density of states from given force constants (10 atoms): 3 s on 4 vCPUs (AMD EPYC).", "phonopy, phonon dispersion from given force constants (10 atoms): 2 s on 4 vCPUs (AMD EPYC).", "Together these used 5.5 vCPU-hours."]}}